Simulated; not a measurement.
{"formula": "CaLaCrTiO6", "space_group": "Pc", "property": "phonon spectrum", "method": {"name": "harmonic phonons by finite displacements in r²SCAN+U", "program": "The DFT code for the forces and phonopy 4.13 for the interpolation, with our own scripts for the force constants and sums", "known_error": "In our tests of r²SCAN on magnetic insulators, mostly with a U, the highest optical frequency at Γ, without any longitudinal shift, was typically 1% from the measured one and at worst 35% (17 crystals), and the entropy, which lacks the spins' part, up to 22% too low (4)."}, "notes": ["The force constants are from frozen waves at 8 distinct wavevectors, on a superlattice that is at least 10 Å across.", "The LO–TO splitting is from Born charges and ε∞ found by perturbation theory with PBEsol+U, on the crystal as relaxed in PBEsol+U, with a U of 2.8 eV on Cr, so the longitudinal modes and the highest frequency are less sure than the rest.", "The sums over the modes are given whether or not the crystal survives to each temperature, and leave out anharmonicity, thermal expansion and the spins' part.", "An instability between the calculated wavevectors could be missed, as could a weak one to a uniform strain.", "The Debye temperature is that of a Debye spectrum with the same mean frequency, and can lie far from the usual one, which rests on the sound waves.", "The dispersion's lines are in the reciprocal axes of the conventional cell, and run from Γ up to the wave that doubles the primitive cell. A point with * is interpolated, which is least sure for the lowest branches, and can make a real mode imaginary. At ζ = 0 the longitudinal modes have their shift for that direction.", "Wavevectors q are in the reciprocal axes of the conventional cell.", "The remaining notes are on the crystal's structure and ground state.", "In our tests on oxides, the gap in r²SCAN with a U missed measured ones by 0.5 eV on average, and was about as often too wide as too narrow.", "r²SCAN+U can choose the wrong magnetic order, or give one to a crystal that really has none."], "values": {"has_imaginary_modes": false, "highest_frequency_cm-1": 766, "optical_frequencies_at_gamma_cm-1": [93, 105, 106, 134, 154, 157, 160, 162, 166, 171, 173, 174, 185, 196, 202, 216, 227, 242, 267, 267, 277, 287, 296, 300, 309, 327, 331, 335, 337, 337, 341, 349, 356, 363, 384, 392, 393, 396, 431, 441, 447, 457, 458, 488, 507, 514, 528, 532, 539, 547, 550, 561, 562, 567, 701, 745, 766], "frequencies_at_zone_boundary_cm-1": {"q = (0, 0, 1/2)": [79, 79, 82, 82, 122, 122, 139, 139, 155, 155, 164, 164, 174, 174, 186, 186, 210, 210, 223, 223, 239, 239, 275, 275, 301, 301, 307, 307, 327, 327, 330, 330, 351, 351, 358, 358, 380, 380, 384, 384, 438, 438, 453, 453, 469, 469, 510, 510, 523, 523, 540, 540, 547, 547, 564, 564, 719, 719, 758, 758], "q = (1/2, 0, 0)": [85, 88, 99, 99, 103, 108, 143, 146, 150, 157, 163, 172, 187, 190, 205, 208, 223, 226, 229, 233, 247, 252, 266, 270, 288, 290, 300, 303, 312, 338, 344, 348, 356, 360, 363, 372, 380, 392, 397, 399, 405, 415, 421, 422, 492, 496, 525, 527, 539, 543, 543, 545, 550, 551, 554, 558, 739, 742, 754, 755], "q = (1/2, 1/2, 1/2)": [85, 85, 100, 100, 104, 104, 141, 141, 148, 148, 169, 169, 186, 186, 200, 200, 239, 239, 244, 244, 270, 270, 276, 276, 287, 287, 300, 300, 322, 322, 330, 330, 348, 348, 356, 356, 367, 367, 374, 374, 446, 446, 453, 453, 489, 489, 503, 503, 524, 524, 531, 531, 552, 552, 566, 566, 701, 701, 745, 745], "q = (1/2, 0, 1/2)": [86, 86, 98, 98, 110, 110, 149, 149, 155, 155, 167, 167, 186, 186, 199, 199, 224, 224, 227, 227, 248, 248, 262, 262, 283, 283, 299, 299, 323, 323, 338, 338, 359, 359, 376, 376, 379, 379, 403, 403, 414, 414, 425, 425, 498, 498, 525, 525, 532, 532, 539, 539, 549, 549, 559, 559, 731, 731, 752, 752], "q = (1/2, 1/2, 0)": [87, 95, 97, 98, 106, 109, 141, 145, 146, 156, 162, 171, 208, 211, 216, 220, 224, 230, 236, 237, 250, 253, 258, 261, 299, 300, 303, 309, 316, 322, 329, 330, 343, 349, 357, 366, 399, 401, 403, 405, 410, 414, 422, 428, 501, 503, 510, 514, 519, 523, 543, 543, 555, 555, 558, 559, 716, 718, 742, 742], "q = (0, 1/2, 0)": [88, 95, 97, 97, 107, 113, 145, 146, 158, 162, 168, 170, 183, 189, 202, 212, 215, 225, 234, 237, 245, 246, 280, 286, 299, 303, 313, 314, 318, 323, 345, 350, 351, 353, 357, 362, 366, 376, 403, 407, 420, 421, 426, 429, 484, 494, 505, 518, 527, 528, 539, 547, 552, 556, 558, 564, 720, 734, 750, 753], "q = (0, 1/2, 1/2)": [91, 91, 96, 96, 103, 103, 142, 142, 154, 154, 171, 171, 195, 195, 212, 212, 220, 220, 242, 242, 273, 273, 282, 282, 298, 298, 300, 300, 324, 324, 344, 344, 351, 351, 357, 357, 388, 388, 405, 405, 413, 413, 428, 428, 480, 480, 509, 509, 544, 544, 547, 547, 552, 552, 559, 559, 737, 737, 754, 754]}, "dispersion_cm-1": {"(ζ, 0, 0)": {"ζ = 0": [0, 0, 0, 94, 105, 106, 134, 154, 157, 160, 163, 166, 172, 173, 185, 191, 199, 202, 216, 232, 241, 267, 267, 277, 287, 296, 300, 312, 330, 331, 337, 337, 339, 348, 356, 363, 384, 388, 392, 393, 431, 441, 446, 457, 457, 488, 488, 507, 515, 528, 532, 543, 547, 561, 561, 566, 701, 707, 745, 766], "ζ = 1/4*": [66, 71, 93, 93, 112, 114, 144, 150, 153, 159, 166, 167, 180, 183, 191, 192, 207, 207, 216, 232, 250, 252, 260, 263, 285, 289, 302, 315, 325, 339, 347, 352, 359, 359, 361, 367, 374, 379, 384, 386, 420, 430, 432, 440, 477, 500, 510, 522, 524, 531, 536, 543, 545, 558, 561, 564, 718, 721, 750, 765], "ζ = 1/2": [85, 88, 99, 99, 103, 108, 143, 146, 150, 157, 163, 172, 187, 190, 205, 208, 223, 226, 229, 233, 247, 252, 266, 270, 288, 290, 300, 303, 312, 338, 344, 348, 356, 360, 363, 372, 380, 392, 397, 399, 405, 415, 421, 422, 492, 496, 525, 527, 539, 543, 543, 545, 550, 551, 554, 558, 739, 742, 754, 755]}, "(0, ζ, 0)": {"ζ = 0": [0, 0, 0, 93, 105, 107, 134, 157, 158, 162, 164, 166, 171, 174, 177, 185, 196, 212, 224, 227, 242, 267, 268, 277, 290, 300, 300, 309, 327, 332, 335, 337, 341, 349, 352, 363, 384, 392, 393, 396, 431, 441, 445, 447, 458, 471, 489, 507, 514, 532, 539, 547, 550, 561, 562, 567, 697, 705, 746, 766], "ζ = 1/4*": [62, 63, 84, 100, 108, 110, 144, 150, 156, 161, 161, 171, 180, 187, 189, 197, 204, 209, 230, 234, 243, 249, 267, 279, 296, 302, 308, 319, 329, 330, 335, 342, 344, 351, 360, 369, 376, 385, 390, 401, 419, 437, 439, 444, 459, 482, 501, 513, 527, 534, 537, 539, 550, 556, 564, 567, 707, 716, 747, 765], "ζ = 1/2": [88, 95, 97, 97, 107, 113, 145, 146, 158, 162, 168, 170, 183, 189, 202, 212, 215, 225, 234, 237, 245, 246, 280, 286, 299, 303, 313, 314, 318, 323, 345, 350, 351, 353, 357, 362, 366, 376, 403, 407, 420, 421, 426, 429, 484, 494, 505, 518, 527, 528, 539, 547, 552, 556, 558, 564, 720, 734, 750, 753]}, "(0, 0, ζ)": {"ζ = 0": [0, 0, 0, 93, 105, 106, 134, 154, 157, 160, 166, 166, 173, 174, 185, 185, 202, 210, 216, 227, 241, 267, 269, 278, 287, 296, 300, 311, 330, 331, 337, 337, 339, 346, 356, 363, 384, 389, 392, 396, 431, 439, 446, 457, 457, 472, 488, 507, 514, 528, 532, 547, 550, 561, 562, 567, 701, 706, 745, 766], "ζ = 1/4*": [46, 47, 80, 92, 99, 114, 133, 149, 156, 156, 163, 167, 172, 181, 184, 184, 199, 215, 219, 224, 254, 255, 269, 272, 290, 295, 301, 310, 320, 330, 333, 346, 346, 348, 355, 371, 378, 380, 389, 390, 433, 440, 452, 455, 456, 483, 485, 517, 521, 526, 533, 538, 547, 559, 562, 566, 710, 713, 749, 765], "ζ = 1/2": [79, 79, 82, 82, 122, 122, 139, 139, 155, 155, 164, 164, 174, 174, 186, 186, 210, 210, 223, 223, 239, 239, 275, 275, 301, 301, 307, 307, 327, 327, 330, 330, 351, 351, 358, 358, 380, 380, 384, 384, 438, 438, 453, 453, 469, 469, 510, 510, 523, 523, 540, 540, 547, 547, 564, 564, 719, 719, 758, 758]}}, "density_of_states": {"bin_width_cm-1": 40, "percent_of_modes": [0, 1, 9, 7, 8, 9, 7, 8, 10, 9, 6, 2, 5, 12, 2, 0, 0, 1, 5, 1]}, "mean_frequency_cm-1": 346, "mean_frequency_by_element_cm-1": {"Ca": 195, "La": 130, "Cr": 323, "Ti": 323, "O": 415}, "debye_temperature_of_the_mean_frequency_K": 664, "widest_gap_cm-1": 130, "branch_groups": [{"branches": 6, "range_cm-1": [0, 123], "kinetic_energy_percent": {"La": 74}}, {"branches": 50, "range_cm-1": [133, 567], "kinetic_energy_percent": {"O": 63, "Cr": 11, "Ca": 11, "Ti": 11}}, {"branches": 4, "range_cm-1": [697, 766], "kinetic_energy_percent": {"O": 93}}], "zero_point_energy_meV_per_atom": 64.4, "vibrational_free_energy_meV_per_atom": {"50 K": 64, "100 K": 63, "200 K": 55, "298 K": 39, "600 K": -47, "1000 K": -216}, "vibrational_entropy_J_per_K_mol_atoms": {"50 K": 0.9, "100 K": 4.1, "200 K": 12.0, "298 K": 19.0, "600 K": 34.2, "1000 K": 46.4}, "isochoric_heat_capacity_J_per_K_mol_atoms": {"50 K": 2.4, "100 K": 7.5, "200 K": 15.4, "298 K": 19.4, "600 K": 23.3, "1000 K": 24.3}, "isochoric_specific_heat_at_298_K_J_per_g_K": 0.518, "mean_on_site_force_constant_N_per_m": {"Ca": 104, "La": 189, "Cr": 362, "Ti": 343, "O": 188}, "rms_displacement_along_one_axis_at_298_K_Å": {"Ca": 0.084, "La": 0.071, "Cr": 0.053, "Ti": 0.059, "O": 0.078}, "rms_displacement_along_one_axis_at_0_K_Å": {"Ca": 0.049, "La": 0.033, "Cr": 0.035, "Ti": 0.037, "O": 0.056}, "rms_displacement_by_axis_at_298_K_Å": {"Ca": {"a": 0.081, "b": 0.085, "c": 0.084}, "La": {"a": 0.07, "b": 0.073, "c": 0.069}, "Cr": {"a": 0.053, "b": 0.053, "c": 0.053}, "Ti": {"a": 0.058, "b": 0.059, "c": 0.058}, "O": {"a": 0.076, "b": 0.08, "c": 0.078}}}, "structure": {"cell": {"a": 5.449, "b": 5.483, "c": 9.446, "beta": 125.23}, "sites": [["Ca", "2a", 0, 0.2113, 0], ["La", "2a", 0.4877, 0.2764, 0.5009], ["Cr", "2a", 0.7414, 0.2509, 0.2499], ["Ti", "2a", 0.2432, 0.25, 0.7515], ["O", "2a", 0.0602, 0.0304, 0.2857], ["O", "2a", 0.4128, 0.4658, 0.2102], ["O", "2a", 0.4869, 0.0322, 0.7157], ["O", "2a", 0.5663, 0.2625, 0.9985], ["O", "2a", 0.9279, 0.2328, 0.502], ["O", "2a", 0.9963, 0.4611, 0.7896]], "relaxed_in": "r²SCAN+U (U = 1 eV on Cr and 1.4 eV on Ti)", "starting_structure": "a calculated one from the Materials Project"}, "ground_state": {"method": "r²SCAN+U", "program": "dft", "energy_above_hull_meV_per_atom": 2, "magnetic_order": "antiferromagnetic"}, "notes_on_the_results": {"notes": ["The optical frequencies at Γ are without the shift of the longitudinal modes, which takes none above the highest.", "The zone's boundary is listed only where a wave doubles the cell. The softest mode there has 61% of its kinetic energy on La and 17% on O, and moves the atoms mostly along b. La moves furthest.", "The forces are those of its calculated antiferromagnetic order at 0 K."]}, "run_times": {"this_property": ["r²SCAN+U single point, 120 runs (spin-polarised): from 21 s (20 atoms, 128 k-points) to 4.8 min (40 atoms, 64 k-points) on 16 vCPUs, summing to 2.7 h.", "r²SCAN+U single point, 103 runs (spin-polarised): from 89 s (20 atoms, 128 k-points) to 20 min (40 atoms, 64 k-points) on 4 vCPUs, summing to 10 h.", "r²SCAN+U single point, 48 runs (spin-polarised): from 4 s (20 atoms, 128 k-points) to 6 s (40 atoms, 4×4×4 k-mesh) on one H100 GPU, summing to 4.2 min.", "PBEsol+U single point, 2 runs (20 atoms, spin-polarised): 41 s (36 k-points) and 82 s (200 k-points) on 4 vCPUs.", "PBEsol+U relaxation (20 atoms, 36 k-points, spin-polarised, 6 steps): 37 s on 4 vCPUs (AMD EPYC 9R45).", "PBEsol+U single point with band energies, 2 runs (20 atoms, 200 k-points, spin-polarised): 3.1 min (bands at 51 k-points) and 4.4 min (bands at 153 k-points) on 4 vCPUs (Intel Xeon 6975P-C).", "PBEsol+U single point with band energies (20 atoms, 200 k-points, bands at 15 k-points, spin-polarised): 38 s on 16 vCPUs (AMD EPYC).", "PBEsol+U DFPT permittivity and Born charges with their ground state (20 atoms, 72 k-points, further k-points of its own for the field's response, spin-polarised): 2.3 min on 16 vCPUs (Intel Xeon Platinum 8488C).", "phonopy, phonon spectrum and thermal properties from given force constants (20 atoms): 7 s on 4 vCPUs (AMD EPYC).", "phonopy, phonon density of states from given force constants (20 atoms): 4 s on 4 vCPUs (AMD EPYC).", "phonopy, phonon dispersion from given force constants (20 atoms): 2 s on 4 vCPUs (AMD EPYC).", "Together these used 87 vCPU-hours and 4.2 min of an H100."]}}